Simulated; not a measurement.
{"formula": "Sn3As2Se6", "space_group": "P-3", "property": "surface energy and work function", "of": {"face": "(0 0 0 1)", "termination": "half a plane of Sn, with As at 0.57 Å beneath it as cut"}, "method": {"name": "r²SCAN+rVV10 on a slab", "program": "dft", "known_error": "In our r²SCAN tests, work functions were 0.2 eV too low on average and up to 0.7 (37 faces of 16 crystals), and five elements' mean surface energies within 21% of measurement; compounds' are untested."}, "notes": ["The surface stress is rough: in our test on one face of a metal, it went from 0.8 to 1.9 N/m with the mesh and the thickness.", "The cut leaves half of one plane on each side, and a face that ends in a whole plane can have very different values.", "The cut breaks 6.6 Sn–Se (2.96 Å) and 4.4 Sn–As (3.31 Å) bonds per nm², for the two new faces together.", "The slab is bare and stoichiometric. A learned potential (PET-OMat) chose its cut and starting positions, from which r²SCAN+rVV10 relaxed it, with its middle held. A reconstruction may have been missed, and no other thickness was tried.", "The values leave out spin–orbit coupling."], "caution": "Some of these results are doubtful; see the notes after them.", "values": {"surface_energy_J_per_m2": 0.28, "work_function_eV": null, "tensile_surface_stress_averaged_over_directions_N_per_m": 0.5, "outer_atoms_move_out_from_slab_middle_A": {"Sn": -0.2}}, "structure": {"cell": {"a": 7.239, "c": 6.734}, "sites": [["Sn", "1a", 0, 0, 0], ["Sn", "2d", "1/3", "2/3", 0.4074], ["As", "2d", "1/3", "2/3", 0.9157], ["Se", "6g", 0.0805, 0.355, 0.7299]], "relaxed_in": "r²SCAN+rVV10", "starting_structure": "a calculated one from the Alexandria database", "slab": {"atoms": 44, "thickness_A": 13.5, "surface_cell": {"a": 7.24, "b": 12.54, "gamma": 90.0}}}, "ground_state": {"method": "r²SCAN+rVV10", "program": "dft", "energy_above_hull_meV_per_atom": 128, "magnetic_order": "none"}, "notes_on_the_results": {"notes": ["The crystal has next to no gap, but the slab has one of 0.77 eV, and its Fermi level is taken at the middle of that. So its levels are unreliable, and aren't given as values.", "The atoms of so soft a crystal can stay where the learned potential left them, with forces under the limit, so the outer atoms' moves are unsure.", "Another cut of this face gives 0.33 J/m².", "The remaining notes are on the crystal's structure and ground state.", "The ground state's bands, in r²SCAN+rVV10, touch or overlap only slightly, and that functional can close a real gap."]}, "run_times": {"this_property": ["The learned potential PET-OMat, first guess at the structure, which DFT may not use (11 atoms): 9 s on 4 vCPUs (AMD EPYC).", "The learned potential PET-OMat, screening and relaxations of candidate slabs, 3 runs (at most 112 atoms): from 38 s (1 face) to 3.9 min (14 faces) on 16 vCPUs, summing to 5.2 min.", "r²SCAN+rVV10 relaxation in a fixed cell, 4 runs (cell with vacuum): from 29 s (22 atoms, 25 k-points, 7 steps) to 7.2 min (44 atoms, 15 k-points, 21 steps) on 16 vCPUs (Intel Xeon), summing to 11 min.", "r²SCAN+rVV10 single point, 8 runs: from 14 s (11 atoms, 640 k-points) to 3.0 min (22 atoms, 400 k-points) on 16 vCPUs (Intel Xeon), summing to 10 min.", "r²SCAN+rVV10 single point with band energies, 3 runs (cell with vacuum): from 28 s (22 atoms, 64 k-points, bands at 8 k-points) to 2.0 min (44 atoms, 40 k-points, bands at 17 k-points) on 16 vCPUs (Intel Xeon), summing to 3.9 min.", "Together these used 8.1 vCPU-hours.", "These runs were for 4 cuts of its faces together."]}}